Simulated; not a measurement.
{"material": "amorphous Pr₀.₆Ga₀.₄O₁.₅ on Si", "family": "amorphous insulators on silicon, germanium and other cubic channels", "design": {"channel": "Si", "host": "Pr", "guest": "Ga", "share": 0.4, "nitrogen": 0}, "what": "one periodic stack of amorphous Pr₀.₆Ga₀.₄O₁.₅ and Si(001), with two interfaces", "formula": "Ga18Pr28O85Si88", "method": "A stack is periodic, with two abrupt interfaces on Si(001), and has no native oxide, interlayer, hydrogen or fixed charge. The insulator has just enough extra anions to take the electrons of the faces' cut bonds. The insulator was melted and quenched between the faces by the learned potential PET-MAD, with every mass set to 25 u, under restraints that keep the channel whole, its back bonds free of anions, the anions apart and the film unpolarised. Then r²SCAN relaxed it for up to about eight steps at one k-point, with the channel's inner planes held, and lined up the two sides by the potentials at their atoms. The insulator's edges are medians over 6 cells of the glass alone, which PET-MAD quenched and r²SCAN relaxed. They are from PBE0 with 1/ε∞ of exact exchange, in one snapshot of PET-MAD's zero-point and 300 K vibrations. The channel's edges are HSE06's at r²SCAN's lattice, with the valence edge raised as spin–orbit coupling raises r²SCAN's. The code is our DFT code, but for the channel's lattice and spin–orbit shift and the glass's ε∞, which are VASP's.", "check_against_measurements": {"summary": "This method failed its check, against internal photoemission from one group on 12 channels and photoemission from seven groups on silicon. Between channels, a change in the insulator's conduction edge over the channel's valence edge was 0.68 eV off (root mean square), where 0.5 was allowed and predicting no change gives 0.70. A change of insulator was 0.69 eV off for electrons, against 0.64, and 0.87 for holes, against 0.92. Without silica, both were about twice as far off as predicting no change. Against internal photoemission, the conduction edges of insulators other than silica lay 0.5 eV too low on silicon, on average, and 0.5 eV too high on germanium. Barriers for holes were 0.7 eV too high on average, and Al₂O₃'s and HfO₂'s on silicon 0.9 to 2.3 eV too high. Nine of the alloy channels weren't compared, SiGe among them. The channel's gap, which the barrier for electrons subtracts, is unchecked, as are the density, the permittivity and the bonds.", "properties": {}}, "known_limit": "Where our DFT code holds a lanthanide's 4f shell in the core, it uses pslibrary's PAW files with an added f projector. That projector was set by agreement with VASP, so a repeat in VASP isn't wholly independent.", "caveats": ["The potential feels no long-range field, and it sets where the ions near the interface end up, and so the interface's dipole. Melting eight pairs again in r²SCAN moved their mean barriers by up to 0.7 eV, and the standard errors leave that out.", "A stack has a gap if r²SCAN gives it over 0.3 eV at its one k-point. The others are averaged in, and the mean is unsound if they are the majority.", "The learned potential treated Pr as La. DFT has Pr with its 4f shell in the core, so the edges leave out any 4f levels.", "By our own rule, a cell is partly crystallised if its cations' strongest Bragg peak is over half a perfect crystal's. Glassy ones have 0.15 to 0.4 of it, and some lie between.", "The hybrid's gaps of these glasses can miss those of real films by about 2 eV either way. Silica's is 9.9 eV against a measured 8.9 (Afanas'ev and Stesmans, 2000)."], "this_stack": {"electron_barrier_ev": 1.032, "hole_barrier_ev": 2.932, "r2scan_gap_at_one_k_point_ev": 1.19}, "mean_of_all_stacks": {"electron_barrier_ev": 1.51, "hole_barrier_ev": 2.455, "percent_with_a_gap": 60.0}, "partly_crystallised": false, "strongest_bragg_peak_of_the_cations": 0.19, "mean_atom_of_the_channel_faces": {"bonds_to_insulator_anions": 2.0, "bonds_to_insulator_cations": 0.0, "bonds_along_the_face": 0.0, "share_with_under_four_bonds": 0.0}, "largest_force_left_ev_angstrom": 0.119, "quench_ps": 13.8, "structure_from_learned_potential": {"lattice_angstrom": [[10.88, 0.0, 0.0], [0.0, 10.88, 0.0], [0.0, 0.0, 32.502]], "sites_fractional": [["Si", 0.9705, 0.9726, 0.423], ["Si", 0.2765, 0.2642, 0.4172], ["Si", 0.9743, 0.4739, 0.4204], ["Si", 0.265, 0.7652, 0.4187], ["Si", 0.4811, 0.9773, 0.4165], ["Si", 0.7665, 0.2687, 0.419], ["Si", 0.4773, 0.4944, 0.4164], ["Si", 0.7685, 0.7574, 0.421], ["Si", 0.1214, 0.3691, 0.3794], ["Si", 0.3785, 0.1225, 0.3753], ["Si", 0.1179, 0.8738, 0.3797], ["Si", 0.3692, 0.6292, 0.3744], ["Si", 0.6264, 0.3808, 0.378], ["Si", 0.8722, 0.1207, 0.3793], ["Si", 0.6276, 0.868, 0.378], ["Si", 0.8756, 0.6201, 0.3778], ["Si", 0.9992, 0.2445, 0.3362], ["Si", 0.2455, 0.998, 0.3359], ["Si", 0.9997, 0.7475, 0.3358], ["Si", 0.244, 0.4968, 0.3354], ["Si", 0.5038, 0.2519, 0.3351], ["Si", 0.748, 0.9988, 0.3358], ["Si", 0.5014, 0.7494, 0.3343], ["Si", 0.7488, 0.502, 0.3348], ["Si", 0.125, 0.125, 0.2929], ["Si", 0.375, 0.375, 0.2929], ["Si", 0.125, 0.625, 0.2929], ["Si", 0.375, 0.875, 0.2929], ["Si", 0.625, 0.125, 0.2929], ["Si", 0.875, 0.375, 0.2929], ["Si", 0.625, 0.625, 0.2929], ["Si", 0.875, 0.875, 0.2929], ["Si", 0.0, 0.0, 0.2511], ["Si", 0.25, 0.25, 0.2511], ["Si", 0.0, 0.5, 0.2511], ["Si", 0.25, 0.75, 0.2511], ["Si", 0.5, 0.0, 0.2511], ["Si", 0.75, 0.25, 0.2511], ["Si", 0.5, 0.5, 0.2511], ["Si", 0.75, 0.75, 0.2511], ["Si", 0.125, 0.375, 0.2092], ["Si", 0.375, 0.125, 0.2092], ["Si", 0.125, 0.875, 0.2092], ["Si", 0.375, 0.625, 0.2092], ["Si", 0.625, 0.375, 0.2092], ["Si", 0.875, 0.125, 0.2092], ["Si", 0.625, 0.875, 0.2092], ["Si", 0.875, 0.625, 0.2092], ["Si", 0.0, 0.25, 0.1674], ["Si", 0.25, 0.0, 0.1674], ["Si", 0.0, 0.75, 0.1674], ["Si", 0.25, 0.5, 0.1674], ["Si", 0.5, 0.25, 0.1674], ["Si", 0.75, 0.0, 0.1674], ["Si", 0.5, 0.75, 0.1674], ["Si", 0.75, 0.5, 0.1674], ["Si", 0.125, 0.125, 0.1255], ["Si", 0.375, 0.375, 0.1255], ["Si", 0.125, 0.625, 0.1255], ["Si", 0.375, 0.875, 0.1255], ["Si", 0.625, 0.125, 0.1255], ["Si", 0.875, 0.375, 0.1255], ["Si", 0.625, 0.625, 0.1255], ["Si", 0.875, 0.875, 0.1255], ["Si", 0.9997, 0.002, 0.083], ["Si", 0.2499, 0.2506, 0.0825], ["Si", 0.9996, 0.5011, 0.0842], ["Si", 0.2532, 0.7473, 0.0843], ["Si", 0.5008, 0.0001, 0.0838], ["Si", 0.7501, 0.2535, 0.0846], ["Si", 0.5013, 0.5002, 0.0822], ["Si", 0.7501, 0.7506, 0.0825], ["Si", 0.1236, 0.3789, 0.0416], ["Si", 0.38, 0.1269, 0.0415], ["Si", 0.1326, 0.8769, 0.0438], ["Si", 0.3745, 0.6236, 0.0398], ["Si", 0.6336, 0.38, 0.0408], ["Si", 0.878, 0.1361, 0.0425], ["Si", 0.6286, 0.8808, 0.0405], ["Si", 0.8785, 0.6261, 0.0411], ["Si", 0.9832, 0.276, 0.9985], ["Si", 0.2726, 0.9817, 0.0011], ["Si", 0.0274, 0.7358, 0.0031], ["Si", 0.2263, 0.5175, 0.9981], ["Si", 0.5258, 0.2357, 0.0014], ["Si", 0.7361, 0.0352, 0.0012], ["Si", 0.4802, 0.7737, 0.001], ["Si", 0.7771, 0.4849, 0.9968], ["O", 0.7394, 0.9195, 0.7123], ["O", 0.6252, 0.1288, 0.9872], ["Ga", 0.1099, 0.8078, 0.7091], ["O", 0.0482, 0.8707, 0.7558], ["Ga", 0.7261, 0.6148, 0.5124], ["Ga", 0.1984, 0.1801, 0.8241], ["O", 0.6047, 0.5423, 0.8745], ["O", 0.8086, 0.9839, 0.9615], ["O", 0.7225, 0.9989, 0.5248], ["O", 0.1002, 0.7085, 0.6039], ["Pr", 0.4568, 0.7708, 0.4965], ["Pr", 0.1074, 0.5219, 0.7938], ["O", 0.1172, 0.8591, 0.5349], ["Pr", 0.0113, 0.016, 0.9243], ["Pr", 0.2965, 0.9195, 0.7865], ["O", 0.0448, 0.2187, 0.9581], ["Pr", 0.8238, 0.5393, 0.8715], ["Pr", 0.7542, 0.7838, 0.9398], ["O", 0.1438, 0.2944, 0.7851], ["Ga", 0.3343, 0.6622, 0.836], ["O", 0.116, 0.0441, 0.8032], ["Pr", 0.1086, 0.6128, 0.5177], ["Pr", 0.2052, 0.0421, 0.5052], ["O", 0.7779, 0.6226, 0.7234], ["Pr", 0.0303, 0.0784, 0.7356], ["Pr", 0.4295, 0.868, 0.9015], ["O", 0.4721, 0.4002, 0.5758], ["O", 0.0208, 0.0158, 0.4678], ["O", 0.2349, 0.3284, 0.6179], ["Ga", 0.1455, 0.3351, 0.5648], ["Ga", 0.4237, 0.9813, 0.5871], ["O", 0.3352, 0.6596, 0.894], ["O", 0.4864, 0.3289, 0.6633], ["O", 0.4237, 0.8072, 0.828], ["O", 0.715, 0.4548, 0.5352], ["O", 0.7017, 0.2101, 0.4584], ["O", 0.3281, 0.6921, 0.5526], ["Pr", 0.5409, 0.4159, 0.8189], ["Ga", 0.6332, 0.1026, 0.4946], ["O", 0.7478, 0.9115, 0.8063], ["O", 0.025, 0.5374, 0.4613], ["O", 0.9322, 0.4238, 0.7497], ["Ga", 0.6403, 0.2495, 0.655], ["O", 0.3872, 0.9503, 0.534], ["Pr", 0.6609, 0.1145, 0.7506], ["O", 0.062, 0.6515, 0.6995], ["O", 0.5332, 0.8854, 0.6178], ["O", 0.6346, 0.5578, 0.7761], ["O", 0.2153, 0.0338, 0.9591], ["O", 0.3577, 0.1485, 0.8076], ["O", 0.3463, 0.5191, 0.8081], ["O", 0.5989, 0.6892, 0.5408], ["O", 0.5319, 0.7261, 0.9564], ["O", 0.8743, 0.6672, 0.5359], ["O", 0.2721, 0.9236, 0.6124], ["Pr", 0.8919, 0.8941, 0.5238], ["Pr", 0.4858, 0.5065, 0.9278], ["Ga", 0.9943, 0.824, 0.6243], ["O", 0.8692, 0.8632, 0.4379], ["Pr", 0.1132, 0.6724, 0.9034], ["O", 0.7402, 0.3067, 0.6978], ["Pr", 0.1512, 0.5196, 0.6446], ["O", 0.8732, 0.0538, 0.8661], ["Ga", 0.8977, 0.6305, 0.6868], ["O", 0.8796, 0.3795, 0.9844], ["O", 0.3698, 0.8764, 0.4297], ["O", 0.6376, 0.9035, 0.8932], ["O", 0.871, 0.3699, 0.4333], ["O", 0.2661, 0.4614, 0.9541], ["O", 0.5489, 0.2165, 0.5267], ["Ga", 0.8077, 0.5214, 0.7741], ["O", 0.2579, 0.0985, 0.7014], ["O", 0.7819, 0.3949, 0.8201], ["Pr", 0.5957, 0.4931, 0.7046], ["O", 0.245, 0.7132, 0.465], ["O", 0.4663, 0.3022, 0.9622], ["O", 0.7144, 0.2841, 0.6055], ["O", 0.0149, 0.2268, 0.6813], ["Ga", 0.4616, 0.1636, 0.8548], ["O", 0.7291, 0.547, 0.9544], ["Pr", 0.6441, 0.7846, 0.7602], ["O", 0.1046, 0.8732, 0.8846], ["Pr", 0.4207, 0.9599, 0.6823], ["O", 0.3836, 0.0686, 0.8923], ["O", 0.3939, 0.1285, 0.6137], ["O", 0.0366, 0.4546, 0.5801], ["Pr", 0.1511, 0.1094, 0.6325], ["O", 0.0396, 0.501, 0.8626], ["O", 0.0573, 0.9178, 0.6688], ["Ga", 0.4028, 0.2982, 0.6151], ["O", 0.6179, 0.1345, 0.8347], ["O", 0.3766, 0.8774, 0.9853], ["O", 0.4286, 0.3199, 0.8766], ["O", 0.9282, 0.4767, 0.6621], ["O", 0.4873, 0.9635, 0.7487], ["O", 0.5245, 0.3056, 0.753], ["Pr", 0.736, 0.9346, 0.6443], ["O", 0.2641, 0.2149, 0.4645], ["Ga", 0.7126, 0.9994, 0.8534], ["Pr", 0.4068, 0.3706, 0.5009], ["Pr", 0.4982, 0.6473, 0.6034], ["O", 0.8646, 0.1498, 0.7694], ["O", 0.3776, 0.3781, 0.4251], ["O", 0.2267, 0.4255, 0.5264], ["Pr", 0.8306, 0.518, 0.5966], ["O", 0.9805, 0.7942, 0.9602], ["O", 0.3251, 0.6401, 0.6457], ["O", 0.8968, 0.6345, 0.8045], ["O", 0.6545, 0.5493, 0.6363], ["Pr", 0.3273, 0.2881, 0.7359], ["O", 0.1739, 0.7155, 0.8208], ["O", 0.7071, 0.7003, 0.4628], ["O", 0.1277, 0.6301, 0.9856], ["O", 0.2934, 0.4959, 0.7155], ["O", 0.9141, 0.9445, 0.5963], ["O", 0.1362, 0.1682, 0.5597], ["Pr", 0.9664, 0.8467, 0.8238], ["O", 0.6088, 0.0935, 0.6732], ["O", 0.5264, 0.0089, 0.4628], ["O", 0.1262, 0.2018, 0.8741], ["O", 0.8605, 0.7311, 0.6425], ["O", 0.4942, 0.5418, 0.4639], ["O", 0.2778, 0.8029, 0.719], ["Ga", 0.3479, 0.6522, 0.7023], ["Pr", 0.2681, 0.2379, 0.9279], ["Ga", 0.907, 0.3457, 0.6996], ["O", 0.5094, 0.6983, 0.7062], ["Ga", 0.6268, 0.329, 0.5601], ["O", 0.8801, 0.7362, 0.8861], ["Pr", 0.9264, 0.2373, 0.8283], ["Ga", 0.2217, 0.8023, 0.5766]]}, "structure_after_r2scan": {"lattice_angstrom": [[10.88, 0.0, 0.0], [0.0, 10.88, 0.0], [0.0, 0.0, 32.502]], "sites_fractional": [["Si", 0.9657, 0.9722, 0.4232], ["Si", 0.2731, 0.2624, 0.4171], ["Si", 0.972, 0.4758, 0.4206], ["Si", 0.2635, 0.7619, 0.4191], ["Si", 0.4781, 0.9764, 0.4164], ["Si", 0.7677, 0.2666, 0.4194], ["Si", 0.4757, 0.4912, 0.4169], ["Si", 0.7618, 0.7589, 0.4208], ["Si", 0.1196, 0.3702, 0.3798], ["Si", 0.3753, 0.1212, 0.3754], ["Si", 0.1157, 0.8723, 0.3808], ["Si", 0.3683, 0.6267, 0.3749], ["Si", 0.6256, 0.3786, 0.3789], ["Si", 0.8722, 0.1209, 0.3789], ["Si", 0.6252, 0.8701, 0.3776], ["Si", 0.8716, 0.6204, 0.3782], ["Si", 0.9993, 0.245, 0.3359], ["Si", 0.2437, 0.9958, 0.3359], ["Si", 0.9977, 0.7467, 0.336], ["Si", 0.2438, 0.4953, 0.3353], ["Si", 0.5025, 0.2512, 0.3354], ["Si", 0.7482, 0.9989, 0.3354], ["Si", 0.4999, 0.7485, 0.3344], ["Si", 0.7473, 0.5003, 0.3348], ["Si", 0.125, 0.125, 0.2929], ["Si", 0.375, 0.375, 0.2929], ["Si", 0.125, 0.625, 0.2929], ["Si", 0.375, 0.875, 0.2929], ["Si", 0.625, 0.125, 0.2929], ["Si", 0.875, 0.375, 0.2929], ["Si", 0.625, 0.625, 0.2929], ["Si", 0.875, 0.875, 0.2929], ["Si", 0.0, 0.0, 0.2511], ["Si", 0.25, 0.25, 0.2511], ["Si", 0.0, 0.5, 0.2511], ["Si", 0.25, 0.75, 0.2511], ["Si", 0.5, 0.0, 0.2511], ["Si", 0.75, 0.25, 0.2511], ["Si", 0.5, 0.5, 0.2511], ["Si", 0.75, 0.75, 0.2511], ["Si", 0.125, 0.375, 0.2092], ["Si", 0.375, 0.125, 0.2092], ["Si", 0.125, 0.875, 0.2092], ["Si", 0.375, 0.625, 0.2092], ["Si", 0.625, 0.375, 0.2092], ["Si", 0.875, 0.125, 0.2092], ["Si", 0.625, 0.875, 0.2092], ["Si", 0.875, 0.625, 0.2092], ["Si", 0.0, 0.25, 0.1674], ["Si", 0.25, 0.0, 0.1674], ["Si", 0.0, 0.75, 0.1674], ["Si", 0.25, 0.5, 0.1674], ["Si", 0.5, 0.25, 0.1674], ["Si", 0.75, 0.0, 0.1674], ["Si", 0.5, 0.75, 0.1674], ["Si", 0.75, 0.5, 0.1674], ["Si", 0.125, 0.125, 0.1255], ["Si", 0.375, 0.375, 0.1255], ["Si", 0.125, 0.625, 0.1255], ["Si", 0.375, 0.875, 0.1255], ["Si", 0.625, 0.125, 0.1255], ["Si", 0.875, 0.375, 0.1255], ["Si", 0.625, 0.625, 0.1255], ["Si", 0.875, 0.875, 0.1255], ["Si", 0.0007, 0.001, 0.0827], ["Si", 0.251, 0.2498, 0.0821], ["Si", 0.9999, 0.5011, 0.084], ["Si", 0.2529, 0.7472, 0.0838], ["Si", 0.5009, 0.0001, 0.0832], ["Si", 0.7506, 0.2535, 0.0841], ["Si", 0.5014, 0.5003, 0.0817], ["Si", 0.7503, 0.7508, 0.0819], ["Si", 0.1236, 0.3784, 0.0414], ["Si", 0.3808, 0.1266, 0.04], ["Si", 0.1331, 0.8762, 0.0425], ["Si", 0.3737, 0.6233, 0.0387], ["Si", 0.6339, 0.3809, 0.0398], ["Si", 0.8794, 0.1353, 0.0421], ["Si", 0.6291, 0.8811, 0.0392], ["Si", 0.8801, 0.627, 0.0403], ["Si", 0.9838, 0.2762, 0.998], ["Si", 0.2733, 0.9805, 0.9994], ["Si", 0.0293, 0.735, 0.0011], ["Si", 0.2249, 0.5159, 0.997], ["Si", 0.5283, 0.2358, 0.9998], ["Si", 0.7386, 0.036, 0.9999], ["Si", 0.4798, 0.7736, 0.9997], ["Si", 0.7798, 0.4858, 0.9959], ["O", 0.7067, 0.91, 0.7122], ["O", 0.6297, 0.1312, 0.9851], ["Ga", 0.095, 0.812, 0.7082], ["O", 0.0407, 0.8722, 0.756], ["Ga", 0.7081, 0.622, 0.5126], ["Ga", 0.1882, 0.172, 0.8258], ["O", 0.6013, 0.5319, 0.8746], ["O", 0.8119, 0.9844, 0.9601], ["O", 0.7014, 0.9988, 0.5267], ["O", 0.0834, 0.7164, 0.6062], ["Pr", 0.4383, 0.7883, 0.4998], ["Pr", 0.0971, 0.519, 0.7931], ["O", 0.1007, 0.8647, 0.5359], ["Pr", 0.0107, 0.0185, 0.9219], ["Pr", 0.2799, 0.9066, 0.7872], ["O", 0.0469, 0.2183, 0.9579], ["Pr", 0.8203, 0.5355, 0.8721], ["Pr", 0.7549, 0.7843, 0.9392], ["O", 0.1282, 0.2896, 0.7879], ["Ga", 0.3364, 0.6487, 0.834], ["O", 0.1027, 0.0413, 0.8031], ["Pr", 0.0961, 0.6206, 0.5193], ["Pr", 0.1829, 0.0564, 0.5092], ["O", 0.761, 0.6261, 0.7251], ["Pr", 0.0268, 0.0803, 0.7356], ["Pr", 0.4321, 0.857, 0.899], ["O", 0.4569, 0.4079, 0.5757], ["O", 0.0095, 0.0164, 0.4688], ["O", 0.2199, 0.3392, 0.6195], ["Ga", 0.1307, 0.348, 0.5666], ["Ga", 0.4031, 0.9885, 0.5889], ["O", 0.3322, 0.6524, 0.8924], ["O", 0.4745, 0.3367, 0.6643], ["O", 0.4259, 0.7948, 0.8255], ["O", 0.7037, 0.4644, 0.5368], ["O", 0.7105, 0.2009, 0.4589], ["O", 0.3086, 0.7044, 0.5537], ["Pr", 0.5428, 0.4015, 0.8205], ["Ga", 0.6231, 0.1068, 0.4949], ["O", 0.7371, 0.9095, 0.8053], ["O", 0.0198, 0.543, 0.4613], ["O", 0.9228, 0.4263, 0.7493], ["Ga", 0.6265, 0.2522, 0.6551], ["O", 0.3679, 0.9654, 0.5352], ["Pr", 0.6483, 0.1054, 0.7495], ["O", 0.041, 0.6585, 0.6989], ["O", 0.5063, 0.8843, 0.6192], ["O", 0.6291, 0.553, 0.779], ["O", 0.2119, 0.0333, 0.958], ["O", 0.3439, 0.1372, 0.8071], ["O", 0.3467, 0.5033, 0.8071], ["O", 0.5803, 0.6939, 0.5412], ["O", 0.5323, 0.7226, 0.9552], ["O", 0.8583, 0.6765, 0.5359], ["O", 0.2516, 0.9343, 0.6141], ["Pr", 0.8756, 0.8957, 0.5247], ["Pr", 0.4811, 0.5064, 0.9285], ["Ga", 0.9755, 0.832, 0.6258], ["O", 0.8628, 0.8644, 0.4375], ["Pr", 0.1087, 0.6733, 0.9008], ["O", 0.7279, 0.3062, 0.6978], ["Pr", 0.1276, 0.525, 0.6465], ["O", 0.8661, 0.0511, 0.8643], ["Ga", 0.8769, 0.6351, 0.6874], ["O", 0.8806, 0.3793, 0.9831], ["O", 0.3726, 0.8692, 0.4286], ["O", 0.6363, 0.9004, 0.8924], ["O", 0.8709, 0.3693, 0.4334], ["O", 0.2666, 0.4541, 0.9539], ["O", 0.5394, 0.2296, 0.5238], ["Ga", 0.8, 0.5233, 0.7749], ["O", 0.2468, 0.111, 0.7024], ["O", 0.7793, 0.3902, 0.8212], ["Pr", 0.5884, 0.4908, 0.7069], ["O", 0.2429, 0.7143, 0.4661], ["O", 0.4683, 0.3012, 0.9603], ["O", 0.698, 0.2946, 0.6059], ["O", 0.003, 0.2301, 0.6807], ["Ga", 0.4501, 0.1527, 0.8535], ["O", 0.7338, 0.5494, 0.953], ["Pr", 0.6177, 0.7794, 0.7626], ["O", 0.097, 0.8727, 0.8798], ["Pr", 0.4032, 0.9676, 0.684], ["O", 0.3775, 0.0566, 0.8918], ["O", 0.3766, 0.1383, 0.6144], ["O", 0.022, 0.4685, 0.5809], ["Pr", 0.1397, 0.1228, 0.6346], ["O", 0.0374, 0.5015, 0.8631], ["O", 0.0401, 0.9287, 0.6698], ["Ga", 0.3881, 0.3087, 0.6167], ["O", 0.608, 0.1324, 0.8327], ["O", 0.3768, 0.8765, 0.9824], ["O", 0.4166, 0.3089, 0.8748], ["O", 0.9076, 0.4807, 0.6624], ["O", 0.4688, 0.9572, 0.7502], ["O", 0.5153, 0.3014, 0.7536], ["Pr", 0.7095, 0.9263, 0.6436], ["O", 0.2578, 0.2158, 0.4649], ["Ga", 0.7048, 0.9991, 0.8522], ["Pr", 0.3912, 0.3752, 0.5006], ["Pr", 0.4763, 0.6397, 0.6028], ["O", 0.854, 0.146, 0.7665], ["O", 0.3761, 0.3742, 0.4251], ["O", 0.2118, 0.4352, 0.5275], ["Pr", 0.814, 0.5304, 0.5972], ["O", 0.9812, 0.7939, 0.9582], ["O", 0.3109, 0.6323, 0.6477], ["O", 0.895, 0.6316, 0.8049], ["O", 0.6384, 0.5604, 0.638], ["Pr", 0.313, 0.2947, 0.7403], ["O", 0.1791, 0.7092, 0.8174], ["O", 0.6972, 0.7058, 0.4626], ["O", 0.1277, 0.6284, 0.9825], ["O", 0.2494, 0.4957, 0.7186], ["O", 0.8888, 0.9443, 0.5966], ["O", 0.118, 0.1808, 0.5619], ["Pr", 0.9522, 0.8487, 0.8229], ["O", 0.5936, 0.0955, 0.6725], ["O", 0.5183, 0.0092, 0.4632], ["O", 0.1166, 0.1908, 0.8758], ["O", 0.843, 0.7341, 0.6424], ["O", 0.4911, 0.5359, 0.4647], ["O", 0.2633, 0.8053, 0.7174], ["Ga", 0.325, 0.6446, 0.7046], ["Pr", 0.2669, 0.2338, 0.9274], ["Ga", 0.8936, 0.3465, 0.6995], ["O", 0.4847, 0.6789, 0.7141], ["Ga", 0.6134, 0.3375, 0.5599], ["O", 0.8744, 0.7335, 0.8849], ["Pr", 0.9196, 0.231, 0.8255], ["Ga", 0.2021, 0.8114, 0.5789]]}, "definitions": "The barrier for holes is the channel's valence edge less the insulator's, and that for electrons is the insulator's conduction edge less the channel's. By our own rule, the glass's valence edge passes over one filled level for every 20 anions, which in oxides usually puts it 0.2 to 0.7 eV under the highest, and with nitrogen can put it further. Its conduction edge passes over up to as many empty levels that are spread over fewer than ten atoms.", "run_times": ["r²SCAN and HSE06 on the channel's crystal in our DFT code (8 atoms): 26 s on 16 vCPUs (Intel Xeon).", "melt, quench and vibrations of the glass with PET-MAD, 6 runs (100 atoms): 980 to 1,874 s each on 4 vCPUs (AMD EPYC, Intel Xeon).", "r²SCAN relaxation of the glass in our DFT code, 6 runs (100 atoms): 246 to 1,194 s each on 16 vCPUs (Intel Xeon).", "levels of the glass in our DFT code, once with HSE06 and twice with dielectric-dependent PBE0, 6 runs (100 atoms): 304 to 681 s each on 16 vCPUs (AMD EPYC, Intel Xeon).", "melt and quench of the insulator on the channel with PET-MAD, 10 runs (219 atoms): 520 to 1,505 s each on 16 vCPUs (AMD EPYC, Intel Xeon).", "r²SCAN relaxation of the stack in our DFT code, 10 runs (219 atoms): 236 to 519 s each on 16 vCPUs (Intel Xeon)."]}